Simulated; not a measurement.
{"series": "on several surfaces: AlEt₃ monomer binds at X–H and loses Et as C₂H₆", "what_changes": "the surface", "about": "These values are gathered from the members' own records, and the series may have further members that aren't given here. A pair of members is compared in the methods that have both. The methods disagree on it if two put it in opposite orders, each by more than any stated margin, and it's otherwise too close to tell if one is within that margin. Signs are counted likewise. A percentage is null where the mean size is within the margin. Agreement between methods doesn't show that they're right.", "quantities": [{"quantity": "the barrier from the lowest earlier minimum on the surface to the saddle, in eV", "methods_and_checks": [{"for": ["AlN(10-10), with one NH₂ on each top Al and one H on each top N", "amorphous HfO₂ with 6.7 OH per nm²", "amorphous Ta₂O₅ with 4.7 OH per nm²", "hydroxylated hexagonal La₂O₃(0001), with 10.0 OH per nm²", "hydroxylated monoclinic HfO₂(-111), with 2.3 terminal OH and 2.3 bridging OH per nm²", "hydroxylated monoclinic ZrO₂(001), with 7.5 bridging OH per nm²", "hydroxylated α-Al₂O₃(0001), with 15.3 bridging OH per nm²"], "about": "Plane-wave PAW DFT on slabs in the DFT code, with no zero-point terms. A learned potential proposed the structures, r²SCAN+rVV10 converged them, and any other method is a single point on those. This sort of step missed our check against measurements. Against 4 measured apparent activation energies, of silanes with silica's OH and of water with Al–CH₃, with zero-point terms added, r²SCAN+rVV10 was off by 0.27 eV on average (31% of their mean size), and too low in 2. On the same structures the error was 0.26 eV (30%) in HSE06-D3(BJ), 0.28 eV (33%) in rev-vdW-DF2, 0.48 eV (56%) in RPBE. Of 5 differences over 0.3 eV between those cases, r²SCAN+rVV10 had the right sign in 3, and was off by 0.45 eV (55%) on average. One reference was measured in supercritical CO₂, and one is our slope through two measured rates. No barrier of a metal precursor, or on a nitride, was checked. As a rough test of energies, one molecule's ligand exchanges in r²SCAN+rVV10 released this share of a whole cycle's measured heat, which includes the film's condensation: 72% for Al₂O₃. RPBE has no dispersion term, so can put a state that dispersion binds, as it does a large adsorbed molecule, far too high. The methods' agreement is therefore also counted without it."}, {"for": ["Si(100)-(2×1), with one H on each dimer atom"], "about": "Plane-wave PAW DFT on slabs in the DFT code, with no zero-point terms. A learned potential proposed the structures, r²SCAN+rVV10 converged them, and any other method is a single point on those. This sort of step hasn't been checked against measurements. Where 17 of our saddles' energies from the gas were set against experiments, mostly for small molecules on silicon and metals, r²SCAN+rVV10 was off by 0.38 eV on average (70% of their mean size), and too low in 16. On the same structures the error was 0.30 eV (55%) in rev-vdW-DF2, 0.28 eV (51%) in RPBE. RPBE has no dispersion term, so can put a state that dispersion binds, as it does a large adsorbed molecule, far too high. The methods' agreement is therefore also counted without it. A value “on a cluster” is a hybrid's on the slab, corrected to the named method on a cluster that is cut from it, and so isn't independent of that hybrid's."}, {"for": ["α-cristobalite SiO₂(101) with 4.9 single silanols per nm²", "β-Si₃N₄(0001) with 6.0 NH₂ and 6.0 NH per nm²"], "about": "Plane-wave PAW DFT on slabs in the DFT code, with no zero-point terms. A learned potential proposed the structures, r²SCAN+rVV10 converged them, and any other method is a single point on those. This sort of step missed our check against measurements. Against 4 measured apparent activation energies, of silanes with silica's OH and of water with Al–CH₃, with zero-point terms added, r²SCAN+rVV10 was off by 0.27 eV on average (31% of their mean size), and too low in 2. On the same structures the error was 0.26 eV (30%) in HSE06-D3(BJ), 0.28 eV (33%) in rev-vdW-DF2, 0.48 eV (56%) in RPBE. Of 5 differences over 0.3 eV between those cases, r²SCAN+rVV10 had the right sign in 3, and was off by 0.45 eV (55%) on average. One reference was measured in supercritical CO₂, and one is our slope through two measured rates. No barrier of a metal precursor, or on a nitride, was checked. As a rough test of energies, one molecule's ligand exchanges in r²SCAN+rVV10 released this share of a whole cycle's measured heat, which includes the film's condensation: 72% for Al₂O₃. RPBE has no dispersion term, so can put a state that dispersion binds, as it does a large adsorbed molecule, far too high. The methods' agreement is therefore also counted without it. A value “on a cluster” is a hybrid's on the slab, corrected to the named method on a cluster that is cut from it, and so isn't independent of that hybrid's."}], "members": [{"member": "AlN(10-10), with one NH₂ on each top Al and one H on each top N", "r²SCAN+rVV10": 1.06, "HSE06-D3(BJ)": 1.11, "rev-vdW-DF2": 1.09, "RPBE": 1.32, "ωB97M-V": 1.2}, {"member": "Si(100)-(2×1), with one H on each dimer atom", "r²SCAN+rVV10": 0.78, "CCSD(T) on a cluster": 1.08, "HSE06-D3(BJ)": 0.83, "rev-vdW-DF2": 0.78, "RPBE": 0.92, "ωB97M-V": 1.13}, {"member": "amorphous HfO₂ with 6.7 OH per nm²", "note": "It lies at whichever site of one amorphous patch its own search chose, so a difference from another member can be that of their sites.", "r²SCAN+rVV10": 0.45, "HSE06-D3(BJ)": 0.57, "rev-vdW-DF2": 0.38, "RPBE": 0.2, "ωB97M-V": 0.67}, {"member": "amorphous Ta₂O₅ with 4.7 OH per nm²", "note": "Its own record lists a doubt. It lies at whichever site of one amorphous patch its own search chose, so a difference from another member can be that of their sites.", "r²SCAN+rVV10": 0.29, "HSE06-D3(BJ)": 0.45, "rev-vdW-DF2": 0.2, "RPBE": 0.18, "ωB97M-V": 0.48}, {"member": "hydroxylated hexagonal La₂O₃(0001), with 10.0 OH per nm²", "r²SCAN+rVV10": 0.55, "HSE06-D3(BJ)": 0.59, "rev-vdW-DF2": 0.59, "RPBE": 0.82, "ωB97M-V": 0.65}, {"member": "hydroxylated monoclinic HfO₂(-111), with 2.3 terminal OH and 2.3 bridging OH per nm²", "note": "Its own record lists a doubt.", "r²SCAN+rVV10": 0.46, "HSE06-D3(BJ)": 0.51, "rev-vdW-DF2": 0.4, "RPBE": 0.42, "ωB97M-V": 0.61}, {"member": "hydroxylated monoclinic ZrO₂(001), with 7.5 bridging OH per nm²", "note": "Its own record lists a doubt. Its largest rise ends at a product far above its lowest.", "r²SCAN+rVV10": 0.29, "HSE06-D3(BJ)": 0.34, "rev-vdW-DF2": 0.22, "RPBE": 0.17, "ωB97M-V": 0.48}, {"member": "hydroxylated α-Al₂O₃(0001), with 15.3 bridging OH per nm²", "note": "Its own record lists a doubt.", "r²SCAN+rVV10": 0.66, "HSE06-D3(BJ)": 0.71, "rev-vdW-DF2": 0.63, "RPBE": 0.76, "ωB97M-V": 0.79}, {"member": "α-cristobalite SiO₂(101) with 4.9 single silanols per nm²", "r²SCAN+rVV10": 0.54, "CCSD(T) on a cluster": 0.69, "HSE06-D3(BJ)": 0.56, "rev-vdW-DF2": 0.51, "RPBE": 0.41, "ωB97M-V": 0.68}, {"member": "β-Si₃N₄(0001) with 6.0 NH₂ and 6.0 NH per nm²", "r²SCAN+rVV10": 1.15, "CCSD(T) on a cluster": 1.36, "HSE06-D3(BJ)": 1.2, "rev-vdW-DF2": 1.1, "RPBE": 1.2, "ωB97M-V": 1.34}], "agreement": {"margin": 0.03, "all methods but RPBE and CCSD(T) on a cluster": {"on_each_member's_sign": {"agree": 10, "disagree": 0}, "on_each_pair's_order": {"agree": 39, "disagree": 0, "too_close_to_tell": 6}}, "all methods": {"on_each_member's_sign": {"agree": 10, "disagree": 0}, "on_each_pair's_order": {"agree": 35, "disagree": 3, "too_close_to_tell": 7}}, "HSE06-D3(BJ) against r²SCAN+rVV10": {"on_each_member's_sign": {"agree": 10, "disagree": 0}, "on_each_pair's_order": {"agree": 40, "disagree": 0, "too_close_to_tell": 5}, "mean_difference": 0.064, "mean_absolute_difference_as_percent_of_the_mean_size": 10.3, "mean_absolute_difference_in_changes_between_members_as_percent_of_their_mean_size": 11.8}, "rev-vdW-DF2 against r²SCAN+rVV10": {"on_each_member's_sign": {"agree": 10, "disagree": 0}, "on_each_pair's_order": {"agree": 41, "disagree": 0, "too_close_to_tell": 4}, "mean_difference": -0.033, "mean_absolute_difference_as_percent_of_the_mean_size": 7.5, "mean_absolute_difference_in_changes_between_members_as_percent_of_their_mean_size": 15.1}, "ωB97M-V against r²SCAN+rVV10": {"on_each_member's_sign": {"agree": 10, "disagree": 0}, "on_each_pair's_order": {"agree": 40, "disagree": 0, "too_close_to_tell": 5}, "mean_difference": 0.18, "mean_absolute_difference_as_percent_of_the_mean_size": 28.9, "mean_absolute_difference_in_changes_between_members_as_percent_of_their_mean_size": 21.6}, "RPBE against r²SCAN+rVV10": {"on_each_member's_sign": {"agree": 10, "disagree": 0}, "on_each_pair's_order": {"agree": 37, "disagree": 2, "too_close_to_tell": 6}, "mean_difference": 0.017, "mean_absolute_difference_as_percent_of_the_mean_size": 23.6, "mean_absolute_difference_in_changes_between_members_as_percent_of_their_mean_size": 61.3}, "CCSD(T) on a cluster against r²SCAN+rVV10": {"on_each_member's_sign": {"agree": 3, "disagree": 0}, "on_each_pair's_order": {"agree": 3, "disagree": 0}, "mean_difference": 0.22, "mean_absolute_difference_as_percent_of_the_mean_size": 26.7, "mean_absolute_difference_in_changes_between_members_as_percent_of_their_mean_size": 24.6}}}, {"quantity": "the largest rise on the whole way from the reactants to the products, any desorption included, in eV", "methods_and_checks": [{"for": ["AlN(10-10), with one NH₂ on each top Al and one H on each top N", "amorphous HfO₂ with 6.7 OH per nm²", "amorphous Ta₂O₅ with 4.7 OH per nm²", "hydroxylated hexagonal La₂O₃(0001), with 10.0 OH per nm²", "hydroxylated monoclinic HfO₂(-111), with 2.3 terminal OH and 2.3 bridging OH per nm²", "hydroxylated monoclinic ZrO₂(001), with 7.5 bridging OH per nm²", "hydroxylated α-Al₂O₃(0001), with 15.3 bridging OH per nm²"], "about": "Plane-wave PAW DFT on slabs in the DFT code, with no zero-point terms. A learned potential proposed the structures, r²SCAN+rVV10 converged them, and any other method is a single point on those. This sort of step missed our check against measurements. Against 4 measured apparent activation energies, of silanes with silica's OH and of water with Al–CH₃, with zero-point terms added, r²SCAN+rVV10 was off by 0.27 eV on average (31% of their mean size), and too low in 2. On the same structures the error was 0.26 eV (30%) in HSE06-D3(BJ), 0.28 eV (33%) in rev-vdW-DF2, 0.48 eV (56%) in RPBE. Of 5 differences over 0.3 eV between those cases, r²SCAN+rVV10 had the right sign in 3, and was off by 0.45 eV (55%) on average. One reference was measured in supercritical CO₂, and one is our slope through two measured rates. No barrier of a metal precursor, or on a nitride, was checked. As a rough test of energies, one molecule's ligand exchanges in r²SCAN+rVV10 released this share of a whole cycle's measured heat, which includes the film's condensation: 72% for Al₂O₃. RPBE has no dispersion term, so can put a state that dispersion binds, as it does a large adsorbed molecule, far too high. The methods' agreement is therefore also counted without it."}, {"for": ["Si(100)-(2×1), with one H on each dimer atom"], "about": "Plane-wave PAW DFT on slabs in the DFT code, with no zero-point terms. A learned potential proposed the structures, r²SCAN+rVV10 converged them, and any other method is a single point on those. This sort of step hasn't been checked against measurements. Where 17 of our saddles' energies from the gas were set against experiments, mostly for small molecules on silicon and metals, r²SCAN+rVV10 was off by 0.38 eV on average (70% of their mean size), and too low in 16. On the same structures the error was 0.30 eV (55%) in rev-vdW-DF2, 0.28 eV (51%) in RPBE. RPBE has no dispersion term, so can put a state that dispersion binds, as it does a large adsorbed molecule, far too high. The methods' agreement is therefore also counted without it. A value “on a cluster” is a hybrid's on the slab, corrected to the named method on a cluster that is cut from it, and so isn't independent of that hybrid's."}, {"for": ["α-cristobalite SiO₂(101) with 4.9 single silanols per nm²", "β-Si₃N₄(0001) with 6.0 NH₂ and 6.0 NH per nm²"], "about": "Plane-wave PAW DFT on slabs in the DFT code, with no zero-point terms. A learned potential proposed the structures, r²SCAN+rVV10 converged them, and any other method is a single point on those. This sort of step missed our check against measurements. Against 4 measured apparent activation energies, of silanes with silica's OH and of water with Al–CH₃, with zero-point terms added, r²SCAN+rVV10 was off by 0.27 eV on average (31% of their mean size), and too low in 2. On the same structures the error was 0.26 eV (30%) in HSE06-D3(BJ), 0.28 eV (33%) in rev-vdW-DF2, 0.48 eV (56%) in RPBE. Of 5 differences over 0.3 eV between those cases, r²SCAN+rVV10 had the right sign in 3, and was off by 0.45 eV (55%) on average. One reference was measured in supercritical CO₂, and one is our slope through two measured rates. No barrier of a metal precursor, or on a nitride, was checked. As a rough test of energies, one molecule's ligand exchanges in r²SCAN+rVV10 released this share of a whole cycle's measured heat, which includes the film's condensation: 72% for Al₂O₃. RPBE has no dispersion term, so can put a state that dispersion binds, as it does a large adsorbed molecule, far too high. The methods' agreement is therefore also counted without it. A value “on a cluster” is a hybrid's on the slab, corrected to the named method on a cluster that is cut from it, and so isn't independent of that hybrid's."}], "members": [{"member": "AlN(10-10), with one NH₂ on each top Al and one H on each top N", "r²SCAN+rVV10": 1.06, "HSE06-D3(BJ)": 1.11, "rev-vdW-DF2": 1.09, "RPBE": 1.32, "ωB97M-V": 1.2}, {"member": "Si(100)-(2×1), with one H on each dimer atom", "r²SCAN+rVV10": 0.78, "CCSD(T) on a cluster": 1.08, "HSE06-D3(BJ)": 0.83, "rev-vdW-DF2": 0.78, "RPBE": 1.37, "ωB97M-V": 1.13}, {"member": "amorphous HfO₂ with 6.7 OH per nm²", "note": "It lies at whichever site of one amorphous patch its own search chose, so a difference from another member can be that of their sites.", "r²SCAN+rVV10": 0.45, "HSE06-D3(BJ)": 0.57, "rev-vdW-DF2": 0.38, "RPBE": 0.2, "ωB97M-V": 0.67}, {"member": "amorphous Ta₂O₅ with 4.7 OH per nm²", "note": "Its own record lists a doubt. It lies at whichever site of one amorphous patch its own search chose, so a difference from another member can be that of their sites.", "r²SCAN+rVV10": 0.29, "HSE06-D3(BJ)": 0.45, "rev-vdW-DF2": 0.2, "RPBE": 0.18, "ωB97M-V": 0.48}, {"member": "hydroxylated hexagonal La₂O₃(0001), with 10.0 OH per nm²", "r²SCAN+rVV10": 0.55, "HSE06-D3(BJ)": 0.59, "rev-vdW-DF2": 0.59, "RPBE": 0.82, "ωB97M-V": 0.65}, {"member": "hydroxylated monoclinic HfO₂(-111), with 2.3 terminal OH and 2.3 bridging OH per nm²", "note": "Its own record lists a doubt.", "r²SCAN+rVV10": 0.46, "HSE06-D3(BJ)": 0.51, "rev-vdW-DF2": 0.4, "RPBE": 0.42, "ωB97M-V": 0.61}, {"member": "hydroxylated monoclinic ZrO₂(001), with 7.5 bridging OH per nm²", "note": "Its own record lists a doubt. Its largest rise ends at a product far above its lowest.", "r²SCAN+rVV10": 0.34, "HSE06-D3(BJ)": 0.37, "rev-vdW-DF2": 0.28, "RPBE": 0.35, "ωB97M-V": 0.48}, {"member": "hydroxylated α-Al₂O₃(0001), with 15.3 bridging OH per nm²", "note": "Its own record lists a doubt.", "r²SCAN+rVV10": 0.66, "HSE06-D3(BJ)": 0.71, "rev-vdW-DF2": 0.63, "RPBE": 0.76, "ωB97M-V": 0.79}, {"member": "α-cristobalite SiO₂(101) with 4.9 single silanols per nm²", "r²SCAN+rVV10": 0.54, "CCSD(T) on a cluster": 0.69, "HSE06-D3(BJ)": 0.56, "rev-vdW-DF2": 0.51, "RPBE": 0.41, "ωB97M-V": 0.68}, {"member": "β-Si₃N₄(0001) with 6.0 NH₂ and 6.0 NH per nm²", "r²SCAN+rVV10": 1.15, "CCSD(T) on a cluster": 1.36, "HSE06-D3(BJ)": 1.2, "rev-vdW-DF2": 1.1, "RPBE": 1.2, "ωB97M-V": 1.34}], "agreement": {"margin": 0.03, "all methods but RPBE and CCSD(T) on a cluster": {"on_each_member's_sign": {"agree": 10, "disagree": 0}, "on_each_pair's_order": {"agree": 39, "disagree": 1, "too_close_to_tell": 5}}, "all methods": {"on_each_member's_sign": {"agree": 10, "disagree": 0}, "on_each_pair's_order": {"agree": 33, "disagree": 7, "too_close_to_tell": 5}}, "HSE06-D3(BJ) against r²SCAN+rVV10": {"on_each_member's_sign": {"agree": 10, "disagree": 0}, "on_each_pair's_order": {"agree": 40, "disagree": 1, "too_close_to_tell": 4}, "mean_difference": 0.062, "mean_absolute_difference_as_percent_of_the_mean_size": 9.9, "mean_absolute_difference_in_changes_between_members_as_percent_of_their_mean_size": 12.9}, "rev-vdW-DF2 against r²SCAN+rVV10": {"on_each_member's_sign": {"agree": 10, "disagree": 0}, "on_each_pair's_order": {"agree": 42, "disagree": 0, "too_close_to_tell": 3}, "mean_difference": -0.032, "mean_absolute_difference_as_percent_of_the_mean_size": 7.3, "mean_absolute_difference_in_changes_between_members_as_percent_of_their_mean_size": 15.2}, "ωB97M-V against r²SCAN+rVV10": {"on_each_member's_sign": {"agree": 10, "disagree": 0}, "on_each_pair's_order": {"agree": 40, "disagree": 0, "too_close_to_tell": 5}, "mean_difference": 0.175, "mean_absolute_difference_as_percent_of_the_mean_size": 27.9, "mean_absolute_difference_in_changes_between_members_as_percent_of_their_mean_size": 21.9}, "RPBE against r²SCAN+rVV10": {"on_each_member's_sign": {"agree": 10, "disagree": 0}, "on_each_pair's_order": {"agree": 36, "disagree": 5, "too_close_to_tell": 4}, "mean_difference": 0.075, "mean_absolute_difference_as_percent_of_the_mean_size": 28.8, "mean_absolute_difference_in_changes_between_members_as_percent_of_their_mean_size": 84.2}, "CCSD(T) on a cluster against r²SCAN+rVV10": {"on_each_member's_sign": {"agree": 3, "disagree": 0}, "on_each_pair's_order": {"agree": 3, "disagree": 0}, "mean_difference": 0.22, "mean_absolute_difference_as_percent_of_the_mean_size": 26.7, "mean_absolute_difference_in_changes_between_members_as_percent_of_their_mean_size": 24.6}}}, {"quantity": "the saddle's energy from the gas, in eV", "methods_and_checks": [{"for": ["AlN(10-10), with one NH₂ on each top Al and one H on each top N", "amorphous HfO₂ with 6.7 OH per nm²", "amorphous Ta₂O₅ with 4.7 OH per nm²", "hydroxylated hexagonal La₂O₃(0001), with 10.0 OH per nm²", "hydroxylated monoclinic HfO₂(-111), with 2.3 terminal OH and 2.3 bridging OH per nm²", "hydroxylated monoclinic ZrO₂(001), with 7.5 bridging OH per nm²", "hydroxylated α-Al₂O₃(0001), with 15.3 bridging OH per nm²"], "about": "Plane-wave PAW DFT on slabs in the DFT code, with no zero-point terms. A learned potential proposed the structures, r²SCAN+rVV10 converged them, and any other method is a single point on those. This sort of step missed our check against measurements. Against 4 measured apparent activation energies, of silanes with silica's OH and of water with Al–CH₃, with zero-point terms added, r²SCAN+rVV10 was off by 0.27 eV on average (31% of their mean size), and too low in 2. On the same structures the error was 0.26 eV (30%) in HSE06-D3(BJ), 0.28 eV (33%) in rev-vdW-DF2, 0.48 eV (56%) in RPBE. Of 5 differences over 0.3 eV between those cases, r²SCAN+rVV10 had the right sign in 3, and was off by 0.45 eV (55%) on average. One reference was measured in supercritical CO₂, and one is our slope through two measured rates. No barrier of a metal precursor, or on a nitride, was checked. As a rough test of energies, one molecule's ligand exchanges in r²SCAN+rVV10 released this share of a whole cycle's measured heat, which includes the film's condensation: 72% for Al₂O₃. RPBE has no dispersion term, so can put a state that dispersion binds, as it does a large adsorbed molecule, far too high. The methods' agreement is therefore also counted without it."}, {"for": ["Si(100)-(2×1), with one H on each dimer atom"], "about": "Plane-wave PAW DFT on slabs in the DFT code, with no zero-point terms. A learned potential proposed the structures, r²SCAN+rVV10 converged them, and any other method is a single point on those. This sort of step hasn't been checked against measurements. Where 17 of our saddles' energies from the gas were set against experiments, mostly for small molecules on silicon and metals, r²SCAN+rVV10 was off by 0.38 eV on average (70% of their mean size), and too low in 16. On the same structures the error was 0.30 eV (55%) in rev-vdW-DF2, 0.28 eV (51%) in RPBE. RPBE has no dispersion term, so can put a state that dispersion binds, as it does a large adsorbed molecule, far too high. The methods' agreement is therefore also counted without it. A value “on a cluster” is a hybrid's on the slab, corrected to the named method on a cluster that is cut from it, and so isn't independent of that hybrid's."}, {"for": ["α-cristobalite SiO₂(101) with 4.9 single silanols per nm²", "β-Si₃N₄(0001) with 6.0 NH₂ and 6.0 NH per nm²"], "about": "Plane-wave PAW DFT on slabs in the DFT code, with no zero-point terms. A learned potential proposed the structures, r²SCAN+rVV10 converged them, and any other method is a single point on those. This sort of step missed our check against measurements. Against 4 measured apparent activation energies, of silanes with silica's OH and of water with Al–CH₃, with zero-point terms added, r²SCAN+rVV10 was off by 0.27 eV on average (31% of their mean size), and too low in 2. On the same structures the error was 0.26 eV (30%) in HSE06-D3(BJ), 0.28 eV (33%) in rev-vdW-DF2, 0.48 eV (56%) in RPBE. Of 5 differences over 0.3 eV between those cases, r²SCAN+rVV10 had the right sign in 3, and was off by 0.45 eV (55%) on average. One reference was measured in supercritical CO₂, and one is our slope through two measured rates. No barrier of a metal precursor, or on a nitride, was checked. As a rough test of energies, one molecule's ligand exchanges in r²SCAN+rVV10 released this share of a whole cycle's measured heat, which includes the film's condensation: 72% for Al₂O₃. RPBE has no dispersion term, so can put a state that dispersion binds, as it does a large adsorbed molecule, far too high. The methods' agreement is therefore also counted without it. A value “on a cluster” is a hybrid's on the slab, corrected to the named method on a cluster that is cut from it, and so isn't independent of that hybrid's."}], "members": [{"member": "AlN(10-10), with one NH₂ on each top Al and one H on each top N", "r²SCAN+rVV10": -0.57, "HSE06-D3(BJ)": -0.61, "rev-vdW-DF2": -0.3, "RPBE": 1.29, "ωB97M-V": -0.46}, {"member": "Si(100)-(2×1), with one H on each dimer atom", "r²SCAN+rVV10": 0.11, "CCSD(T) on a cluster": 0.3, "HSE06-D3(BJ)": -0.01, "rev-vdW-DF2": 0.12, "RPBE": 1.37, "ωB97M-V": 0.34}, {"member": "amorphous HfO₂ with 6.7 OH per nm²", "note": "It lies at whichever site of one amorphous patch its own search chose, so a difference from another member can be that of their sites.", "r²SCAN+rVV10": -1.55, "HSE06-D3(BJ)": -1.57, "rev-vdW-DF2": -1.28, "RPBE": -0.06, "ωB97M-V": -1.33}, {"member": "amorphous Ta₂O₅ with 4.7 OH per nm²", "note": "Its own record lists a doubt. It lies at whichever site of one amorphous patch its own search chose, so a difference from another member can be that of their sites.", "r²SCAN+rVV10": -1.71, "HSE06-D3(BJ)": -1.73, "rev-vdW-DF2": -1.46, "RPBE": -0.12, "ωB97M-V": -1.56}, {"member": "hydroxylated hexagonal La₂O₃(0001), with 10.0 OH per nm²", "r²SCAN+rVV10": -1.9, "HSE06-D3(BJ)": -2.06, "rev-vdW-DF2": -1.53, "RPBE": -0.01, "ωB97M-V": -1.81}, {"member": "hydroxylated monoclinic HfO₂(-111), with 2.3 terminal OH and 2.3 bridging OH per nm²", "note": "Its own record lists a doubt.", "r²SCAN+rVV10": -1.68, "HSE06-D3(BJ)": -1.76, "rev-vdW-DF2": -1.35, "RPBE": 0.19, "ωB97M-V": -1.56}, {"member": "hydroxylated monoclinic ZrO₂(001), with 7.5 bridging OH per nm²", "note": "Its own record lists a doubt. Its largest rise ends at a product far above its lowest.", "r²SCAN+rVV10": -1.63, "HSE06-D3(BJ)": -1.71, "rev-vdW-DF2": -1.32, "RPBE": 0.35, "ωB97M-V": -1.51}, {"member": "hydroxylated α-Al₂O₃(0001), with 15.3 bridging OH per nm²", "note": "Its own record lists a doubt.", "r²SCAN+rVV10": -1.14, "HSE06-D3(BJ)": -1.19, "rev-vdW-DF2": -0.9, "RPBE": 0.78, "ωB97M-V": -1.06}, {"member": "α-cristobalite SiO₂(101) with 4.9 single silanols per nm²", "r²SCAN+rVV10": -0.8, "CCSD(T) on a cluster": -0.65, "HSE06-D3(BJ)": -0.8, "rev-vdW-DF2": -0.64, "RPBE": 0.39, "ωB97M-V": -0.66}, {"member": "β-Si₃N₄(0001) with 6.0 NH₂ and 6.0 NH per nm²", "r²SCAN+rVV10": -0.48, "CCSD(T) on a cluster": -0.32, "HSE06-D3(BJ)": -0.52, "rev-vdW-DF2": -0.32, "RPBE": 0.95, "ωB97M-V": -0.29}], "agreement": {"margin": 0.03, "all methods but RPBE and CCSD(T) on a cluster": {"on_each_member's_sign": {"agree": 9, "disagree": 0, "too_close_to_tell": 1}, "on_each_pair's_order": {"agree": 41, "disagree": 0, "too_close_to_tell": 4}}, "all methods": {"on_each_member's_sign": {"agree": 2, "disagree": 6, "too_close_to_tell": 2}, "on_each_pair's_order": {"agree": 36, "disagree": 6, "too_close_to_tell": 3}}, "HSE06-D3(BJ) against r²SCAN+rVV10": {"on_each_member's_sign": {"agree": 9, "disagree": 0, "too_close_to_tell": 1}, "on_each_pair's_order": {"agree": 43, "disagree": 0, "too_close_to_tell": 2}, "mean_difference": -0.061, "mean_absolute_difference_as_percent_of_the_mean_size": 5.3, "mean_absolute_difference_in_changes_between_members_as_percent_of_their_mean_size": 7.3}, "rev-vdW-DF2 against r²SCAN+rVV10": {"on_each_member's_sign": {"agree": 10, "disagree": 0}, "on_each_pair's_order": {"agree": 42, "disagree": 0, "too_close_to_tell": 3}, "mean_difference": 0.237, "mean_absolute_difference_as_percent_of_the_mean_size": 20.5, "mean_absolute_difference_in_changes_between_members_as_percent_of_their_mean_size": 15.0}, "ωB97M-V against r²SCAN+rVV10": {"on_each_member's_sign": {"agree": 10, "disagree": 0}, "on_each_pair's_order": {"agree": 44, "disagree": 0, "too_close_to_tell": 1}, "mean_difference": 0.145, "mean_absolute_difference_as_percent_of_the_mean_size": 12.5, "mean_absolute_difference_in_changes_between_members_as_percent_of_their_mean_size": 7.9}, "RPBE against r²SCAN+rVV10": {"on_each_member's_sign": {"agree": 3, "disagree": 6, "too_close_to_tell": 1}, "on_each_pair's_order": {"agree": 38, "disagree": 6, "too_close_to_tell": 1}, "mean_difference": 1.65, "mean_absolute_difference_as_percent_of_the_mean_size": 142.4, "mean_absolute_difference_in_changes_between_members_as_percent_of_their_mean_size": 43.9}, "CCSD(T) on a cluster against r²SCAN+rVV10": {"on_each_member's_sign": {"agree": 3, "disagree": 0}, "on_each_pair's_order": {"agree": 3, "disagree": 0}, "mean_difference": 0.167, "mean_absolute_difference_as_percent_of_the_mean_size": 36.0, "mean_absolute_difference_in_changes_between_members_as_percent_of_their_mean_size": 4.4}}}, {"quantity": "the adsorption energy, in eV", "methods_and_checks": [{"for": ["AlN(10-10), with one NH₂ on each top Al and one H on each top N", "amorphous HfO₂ with 6.7 OH per nm²", "amorphous Ta₂O₅ with 4.7 OH per nm²", "hydroxylated hexagonal La₂O₃(0001), with 10.0 OH per nm²", "hydroxylated monoclinic HfO₂(-111), with 2.3 terminal OH and 2.3 bridging OH per nm²", "hydroxylated monoclinic ZrO₂(001), with 7.5 bridging OH per nm²", "hydroxylated α-Al₂O₃(0001), with 15.3 bridging OH per nm²"], "about": "Plane-wave PAW DFT on slabs in the DFT code, with no zero-point terms. A learned potential proposed the structures, r²SCAN+rVV10 converged them, and any other method is a single point on those. This sort of step missed our check against measurements. Against 4 measured apparent activation energies, of silanes with silica's OH and of water with Al–CH₃, with zero-point terms added, r²SCAN+rVV10 was off by 0.27 eV on average (31% of their mean size), and too low in 2. On the same structures the error was 0.26 eV (30%) in HSE06-D3(BJ), 0.28 eV (33%) in rev-vdW-DF2, 0.48 eV (56%) in RPBE. Of 5 differences over 0.3 eV between those cases, r²SCAN+rVV10 had the right sign in 3, and was off by 0.45 eV (55%) on average. One reference was measured in supercritical CO₂, and one is our slope through two measured rates. No barrier of a metal precursor, or on a nitride, was checked. As a rough test of energies, one molecule's ligand exchanges in r²SCAN+rVV10 released this share of a whole cycle's measured heat, which includes the film's condensation: 72% for Al₂O₃. RPBE has no dispersion term, so can put a state that dispersion binds, as it does a large adsorbed molecule, far too high. The methods' agreement is therefore also counted without it."}, {"for": ["Si(100)-(2×1), with one H on each dimer atom"], "about": "Plane-wave PAW DFT on slabs in the DFT code, with no zero-point terms. A learned potential proposed the structures, r²SCAN+rVV10 converged them, and any other method is a single point on those. This sort of step hasn't been checked against measurements. Where 17 of our saddles' energies from the gas were set against experiments, mostly for small molecules on silicon and metals, r²SCAN+rVV10 was off by 0.38 eV on average (70% of their mean size), and too low in 16. On the same structures the error was 0.30 eV (55%) in rev-vdW-DF2, 0.28 eV (51%) in RPBE. RPBE has no dispersion term, so can put a state that dispersion binds, as it does a large adsorbed molecule, far too high. The methods' agreement is therefore also counted without it. A value “on a cluster” is a hybrid's on the slab, corrected to the named method on a cluster that is cut from it, and so isn't independent of that hybrid's."}, {"for": ["α-cristobalite SiO₂(101) with 4.9 single silanols per nm²", "β-Si₃N₄(0001) with 6.0 NH₂ and 6.0 NH per nm²"], "about": "Plane-wave PAW DFT on slabs in the DFT code, with no zero-point terms. A learned potential proposed the structures, r²SCAN+rVV10 converged them, and any other method is a single point on those. This sort of step missed our check against measurements. Against 4 measured apparent activation energies, of silanes with silica's OH and of water with Al–CH₃, with zero-point terms added, r²SCAN+rVV10 was off by 0.27 eV on average (31% of their mean size), and too low in 2. On the same structures the error was 0.26 eV (30%) in HSE06-D3(BJ), 0.28 eV (33%) in rev-vdW-DF2, 0.48 eV (56%) in RPBE. Of 5 differences over 0.3 eV between those cases, r²SCAN+rVV10 had the right sign in 3, and was off by 0.45 eV (55%) on average. One reference was measured in supercritical CO₂, and one is our slope through two measured rates. No barrier of a metal precursor, or on a nitride, was checked. As a rough test of energies, one molecule's ligand exchanges in r²SCAN+rVV10 released this share of a whole cycle's measured heat, which includes the film's condensation: 72% for Al₂O₃. RPBE has no dispersion term, so can put a state that dispersion binds, as it does a large adsorbed molecule, far too high. The methods' agreement is therefore also counted without it. A value “on a cluster” is a hybrid's on the slab, corrected to the named method on a cluster that is cut from it, and so isn't independent of that hybrid's."}], "members": [{"member": "AlN(10-10), with one NH₂ on each top Al and one H on each top N", "r²SCAN+rVV10": -1.63, "HSE06-D3(BJ)": -1.72, "rev-vdW-DF2": -1.39, "RPBE": -0.02, "ωB97M-V": -1.65}, {"member": "Si(100)-(2×1), with one H on each dimer atom", "r²SCAN+rVV10": -0.68, "CCSD(T) on a cluster": -0.77, "HSE06-D3(BJ)": -0.84, "rev-vdW-DF2": -0.67, "RPBE": 0.44, "ωB97M-V": -0.78}, {"member": "amorphous HfO₂ with 6.7 OH per nm²", "note": "It lies at whichever site of one amorphous patch its own search chose, so a difference from another member can be that of their sites.", "r²SCAN+rVV10": -2.01, "HSE06-D3(BJ)": -2.14, "rev-vdW-DF2": -1.66, "RPBE": -0.26, "ωB97M-V": -2.0}, {"member": "amorphous Ta₂O₅ with 4.7 OH per nm²", "note": "Its own record lists a doubt. It lies at whichever site of one amorphous patch its own search chose, so a difference from another member can be that of their sites.", "r²SCAN+rVV10": -2.0, "HSE06-D3(BJ)": -2.18, "rev-vdW-DF2": -1.66, "RPBE": -0.09, "ωB97M-V": -2.04}, {"member": "hydroxylated hexagonal La₂O₃(0001), with 10.0 OH per nm²", "r²SCAN+rVV10": -2.46, "HSE06-D3(BJ)": -2.65, "rev-vdW-DF2": -2.11, "RPBE": -0.83, "ωB97M-V": -2.46}, {"member": "hydroxylated monoclinic HfO₂(-111), with 2.3 terminal OH and 2.3 bridging OH per nm²", "note": "Its own record lists a doubt.", "r²SCAN+rVV10": -2.15, "HSE06-D3(BJ)": -2.26, "rev-vdW-DF2": -1.75, "RPBE": -0.23, "ωB97M-V": -2.17}, {"member": "hydroxylated monoclinic ZrO₂(001), with 7.5 bridging OH per nm²", "note": "Its own record lists a doubt. Its largest rise ends at a product far above its lowest.", "r²SCAN+rVV10": -1.92, "HSE06-D3(BJ)": -2.05, "rev-vdW-DF2": -1.54, "RPBE": 0.18, "ωB97M-V": -1.98}, {"member": "hydroxylated α-Al₂O₃(0001), with 15.3 bridging OH per nm²", "note": "Its own record lists a doubt.", "r²SCAN+rVV10": -1.81, "HSE06-D3(BJ)": -1.9, "rev-vdW-DF2": -1.54, "RPBE": 0.02, "ωB97M-V": -1.85}, {"member": "α-cristobalite SiO₂(101) with 4.9 single silanols per nm²", "r²SCAN+rVV10": -1.34, "CCSD(T) on a cluster": -1.35, "HSE06-D3(BJ)": -1.36, "rev-vdW-DF2": -1.15, "RPBE": -0.01, "ωB97M-V": -1.34}, {"member": "β-Si₃N₄(0001) with 6.0 NH₂ and 6.0 NH per nm²", "r²SCAN+rVV10": -1.63, "CCSD(T) on a cluster": -1.67, "HSE06-D3(BJ)": -1.72, "rev-vdW-DF2": -1.42, "RPBE": -0.24, "ωB97M-V": -1.63}], "agreement": {"margin": 0.03, "all methods but RPBE and CCSD(T) on a cluster": {"on_each_member's_sign": {"agree": 10, "disagree": 0}, "on_each_pair's_order": {"agree": 41, "disagree": 0, "too_close_to_tell": 4}}, "all methods": {"on_each_member's_sign": {"agree": 5, "disagree": 2, "too_close_to_tell": 3}, "on_each_pair's_order": {"agree": 30, "disagree": 8, "too_close_to_tell": 7}}, "HSE06-D3(BJ) against r²SCAN+rVV10": {"on_each_member's_sign": {"agree": 10, "disagree": 0}, "on_each_pair's_order": {"agree": 43, "disagree": 0, "too_close_to_tell": 2}, "mean_difference": -0.119, "mean_absolute_difference_as_percent_of_the_mean_size": 6.7, "mean_absolute_difference_in_changes_between_members_as_percent_of_their_mean_size": 10.7}, "rev-vdW-DF2 against r²SCAN+rVV10": {"on_each_member's_sign": {"agree": 10, "disagree": 0}, "on_each_pair's_order": {"agree": 42, "disagree": 0, "too_close_to_tell": 3}, "mean_difference": 0.274, "mean_absolute_difference_as_percent_of_the_mean_size": 15.5, "mean_absolute_difference_in_changes_between_members_as_percent_of_their_mean_size": 23.9}, "ωB97M-V against r²SCAN+rVV10": {"on_each_member's_sign": {"agree": 10, "disagree": 0}, "on_each_pair's_order": {"agree": 42, "disagree": 0, "too_close_to_tell": 3}, "mean_difference": -0.027, "mean_absolute_difference_as_percent_of_the_mean_size": 1.6, "mean_absolute_difference_in_changes_between_members_as_percent_of_their_mean_size": 7.0}, "RPBE against r²SCAN+rVV10": {"on_each_member's_sign": {"agree": 5, "disagree": 2, "too_close_to_tell": 3}, "on_each_pair's_order": {"agree": 31, "disagree": 7, "too_close_to_tell": 7}, "mean_difference": 1.66, "mean_absolute_difference_as_percent_of_the_mean_size": 94.1, "mean_absolute_difference_in_changes_between_members_as_percent_of_their_mean_size": 65.8}, "CCSD(T) on a cluster against r²SCAN+rVV10": {"on_each_member's_sign": {"agree": 3, "disagree": 0}, "on_each_pair's_order": {"agree": 3, "disagree": 0}, "mean_difference": -0.0467, "mean_absolute_difference_as_percent_of_the_mean_size": 3.8, "mean_absolute_difference_in_changes_between_members_as_percent_of_their_mean_size": 8.4}}}, {"quantity": "the reaction energy, in eV", "methods_and_checks": [{"for": ["AlN(10-10), with one NH₂ on each top Al and one H on each top N", "amorphous HfO₂ with 6.7 OH per nm²", "amorphous Ta₂O₅ with 4.7 OH per nm²", "hydroxylated hexagonal La₂O₃(0001), with 10.0 OH per nm²", "hydroxylated monoclinic HfO₂(-111), with 2.3 terminal OH and 2.3 bridging OH per nm²", "hydroxylated monoclinic ZrO₂(001), with 7.5 bridging OH per nm²", "hydroxylated α-Al₂O₃(0001), with 15.3 bridging OH per nm²"], "about": "Plane-wave PAW DFT on slabs in the DFT code, with no zero-point terms. A learned potential proposed the structures, r²SCAN+rVV10 converged them, and any other method is a single point on those. This sort of step missed our check against measurements. Against 4 measured apparent activation energies, of silanes with silica's OH and of water with Al–CH₃, with zero-point terms added, r²SCAN+rVV10 was off by 0.27 eV on average (31% of their mean size), and too low in 2. On the same structures the error was 0.26 eV (30%) in HSE06-D3(BJ), 0.28 eV (33%) in rev-vdW-DF2, 0.48 eV (56%) in RPBE. Of 5 differences over 0.3 eV between those cases, r²SCAN+rVV10 had the right sign in 3, and was off by 0.45 eV (55%) on average. One reference was measured in supercritical CO₂, and one is our slope through two measured rates. No barrier of a metal precursor, or on a nitride, was checked. As a rough test of energies, one molecule's ligand exchanges in r²SCAN+rVV10 released this share of a whole cycle's measured heat, which includes the film's condensation: 72% for Al₂O₃. RPBE has no dispersion term, so can put a state that dispersion binds, as it does a large adsorbed molecule, far too high. The methods' agreement is therefore also counted without it."}, {"for": ["Si(100)-(2×1), with one H on each dimer atom"], "about": "Plane-wave PAW DFT on slabs in the DFT code, with no zero-point terms. A learned potential proposed the structures, r²SCAN+rVV10 converged them, and any other method is a single point on those. This sort of step hasn't been checked against measurements. Where 17 of our saddles' energies from the gas were set against experiments, mostly for small molecules on silicon and metals, r²SCAN+rVV10 was off by 0.38 eV on average (70% of their mean size), and too low in 16. On the same structures the error was 0.30 eV (55%) in rev-vdW-DF2, 0.28 eV (51%) in RPBE. RPBE has no dispersion term, so can put a state that dispersion binds, as it does a large adsorbed molecule, far too high. The methods' agreement is therefore also counted without it. A value “on a cluster” is a hybrid's on the slab, corrected to the named method on a cluster that is cut from it, and so isn't independent of that hybrid's."}, {"for": ["α-cristobalite SiO₂(101) with 4.9 single silanols per nm²", "β-Si₃N₄(0001) with 6.0 NH₂ and 6.0 NH per nm²"], "about": "Plane-wave PAW DFT on slabs in the DFT code, with no zero-point terms. A learned potential proposed the structures, r²SCAN+rVV10 converged them, and any other method is a single point on those. This sort of step missed our check against measurements. Against 4 measured apparent activation energies, of silanes with silica's OH and of water with Al–CH₃, with zero-point terms added, r²SCAN+rVV10 was off by 0.27 eV on average (31% of their mean size), and too low in 2. On the same structures the error was 0.26 eV (30%) in HSE06-D3(BJ), 0.28 eV (33%) in rev-vdW-DF2, 0.48 eV (56%) in RPBE. Of 5 differences over 0.3 eV between those cases, r²SCAN+rVV10 had the right sign in 3, and was off by 0.45 eV (55%) on average. One reference was measured in supercritical CO₂, and one is our slope through two measured rates. No barrier of a metal precursor, or on a nitride, was checked. As a rough test of energies, one molecule's ligand exchanges in r²SCAN+rVV10 released this share of a whole cycle's measured heat, which includes the film's condensation: 72% for Al₂O₃. RPBE has no dispersion term, so can put a state that dispersion binds, as it does a large adsorbed molecule, far too high. The methods' agreement is therefore also counted without it. A value “on a cluster” is a hybrid's on the slab, corrected to the named method on a cluster that is cut from it, and so isn't independent of that hybrid's."}], "members": [{"member": "AlN(10-10), with one NH₂ on each top Al and one H on each top N", "r²SCAN+rVV10": -2.7, "HSE06-D3(BJ)": -2.8, "rev-vdW-DF2": -2.42, "RPBE": -1.25, "ωB97M-V": -2.72}, {"member": "Si(100)-(2×1), with one H on each dimer atom", "r²SCAN+rVV10": -0.91, "CCSD(T) on a cluster": -0.97, "HSE06-D3(BJ)": -1.11, "rev-vdW-DF2": -0.93, "RPBE": -0.48, "ωB97M-V": -0.89}, {"member": "amorphous HfO₂ with 6.7 OH per nm²", "note": "It lies at whichever site of one amorphous patch its own search chose, so a difference from another member can be that of their sites.", "r²SCAN+rVV10": -3.54, "HSE06-D3(BJ)": -3.61, "rev-vdW-DF2": -3.24, "RPBE": -2.36, "ωB97M-V": -3.52}, {"member": "amorphous Ta₂O₅ with 4.7 OH per nm²", "note": "Its own record lists a doubt. It lies at whichever site of one amorphous patch its own search chose, so a difference from another member can be that of their sites.", "r²SCAN+rVV10": -3.6, "HSE06-D3(BJ)": -3.67, "rev-vdW-DF2": -3.31, "RPBE": -2.52, "ωB97M-V": -3.59}, {"member": "hydroxylated hexagonal La₂O₃(0001), with 10.0 OH per nm²", "note": "In RPBE another of its products lies lower.", "r²SCAN+rVV10": -3.55, "HSE06-D3(BJ)": -3.66, "rev-vdW-DF2": -3.24, "RPBE": -2.26, "ωB97M-V": -3.5}, {"member": "hydroxylated monoclinic HfO₂(-111), with 2.3 terminal OH and 2.3 bridging OH per nm²", "note": "Its own record lists a doubt.", "r²SCAN+rVV10": -3.66, "HSE06-D3(BJ)": -3.7, "rev-vdW-DF2": -3.29, "RPBE": -2.3, "ωB97M-V": -3.65}, {"member": "hydroxylated monoclinic ZrO₂(001), with 7.5 bridging OH per nm²", "note": "Its own record lists a doubt. Its largest rise ends at a product far above its lowest.", "r²SCAN+rVV10": -3.4, "HSE06-D3(BJ)": -3.51, "rev-vdW-DF2": -3.11, "RPBE": -2.11, "ωB97M-V": -3.43}, {"member": "hydroxylated α-Al₂O₃(0001), with 15.3 bridging OH per nm²", "note": "Its own record lists a doubt.", "r²SCAN+rVV10": -2.79, "HSE06-D3(BJ)": -2.88, "rev-vdW-DF2": -2.59, "RPBE": -1.68, "ωB97M-V": -2.78}, {"member": "α-cristobalite SiO₂(101) with 4.9 single silanols per nm²", "r²SCAN+rVV10": -2.88, "HSE06-D3(BJ)": -2.8, "rev-vdW-DF2": -2.65, "RPBE": -1.91, "ωB97M-V": -2.85}, {"member": "β-Si₃N₄(0001) with 6.0 NH₂ and 6.0 NH per nm²", "note": "In RPBE another of its products lies lower.", "r²SCAN+rVV10": -2.06, "HSE06-D3(BJ)": -2.13, "rev-vdW-DF2": -1.81, "RPBE": -0.61, "ωB97M-V": -2.1}], "agreement": {"margin": 0.03, "all methods but RPBE and CCSD(T) on a cluster": {"on_each_member's_sign": {"agree": 10, "disagree": 0}, "on_each_pair's_order": {"agree": 40, "disagree": 1, "too_close_to_tell": 4}}, "all methods": {"on_each_member's_sign": {"agree": 10, "disagree": 0}, "on_each_pair's_order": {"agree": 39, "disagree": 4, "too_close_to_tell": 2}}, "HSE06-D3(BJ) against r²SCAN+rVV10": {"on_each_member's_sign": {"agree": 10, "disagree": 0}, "on_each_pair's_order": {"agree": 40, "disagree": 1, "too_close_to_tell": 4}, "mean_difference": -0.078, "mean_absolute_difference_as_percent_of_the_mean_size": 3.2, "mean_absolute_difference_in_changes_between_members_as_percent_of_their_mean_size": 7.8}, "rev-vdW-DF2 against r²SCAN+rVV10": {"on_each_member's_sign": {"agree": 10, "disagree": 0}, "on_each_pair's_order": {"agree": 43, "disagree": 0, "too_close_to_tell": 2}, "mean_difference": 0.25, "mean_absolute_difference_as_percent_of_the_mean_size": 8.7, "mean_absolute_difference_in_changes_between_members_as_percent_of_their_mean_size": 11.2}, "ωB97M-V against r²SCAN+rVV10": {"on_each_member's_sign": {"agree": 10, "disagree": 0}, "on_each_pair's_order": {"agree": 44, "disagree": 0, "too_close_to_tell": 1}, "mean_difference": 0.006, "mean_absolute_difference_as_percent_of_the_mean_size": 0.8, "mean_absolute_difference_in_changes_between_members_as_percent_of_their_mean_size": 3.4}, "RPBE against r²SCAN+rVV10": {"on_each_member's_sign": {"agree": 10, "disagree": 0}, "on_each_pair's_order": {"agree": 42, "disagree": 2, "too_close_to_tell": 1}, "mean_difference": 1.16, "mean_absolute_difference_as_percent_of_the_mean_size": 39.9, "mean_absolute_difference_in_changes_between_members_as_percent_of_their_mean_size": 34.3}}}]}